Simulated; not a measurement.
{"formula": "Cs2MgPu2S6", "space_group": "C2/m", "property": "band gap", "method": {"name": "HSE06, without phonons or spin–orbit coupling", "program": "dft", "known_error": "We have no test on such magnets, and in our tests on four magnetic dioxides of actinides HSE06 missed the measured gap by 0.3 eV on average."}, "notes": ["The least direct gap is taken within one spin.", "Spin–orbit coupling, which is left out, splits a partly filled f shell, and may change this gap markedly.", "Coordinates of k are in the reciprocal axes of the conventional cell.", "The remaining notes are on the crystal's structure and ground state.", "A partly filled 5f shell has several states in r²SCAN, and a calculation can end in one that is up to 0.1 eV per atom above the lowest, with another gap and another ranking of the magnetic orders.", "r²SCAN puts the filled 5f levels of plutonium too high and the empty ones too low, so the real gap may be much wider than r²SCAN's.", "r²SCAN+rVV10 can choose the wrong magnetic order, or give one to a crystal that really has none."], "caution": "The crystal's structure or ground state is in some doubt; see the notes after the results.", "structure": {"cell": {"a": 6.911, "b": 11.717, "c": 8.417, "beta": 104.81}, "sites": [["Cs", "4g", 0, 0.1661, 0], ["Mg", "2c", 0, 0, 0.5], ["Pu", "4h", 0, 0.3336, 0.5], ["S", "4i", 0.2706, 0, 0.3244], ["S", "8j", 0.2241, 0.1665, 0.6749]], "relaxed_in": "r²SCAN+rVV10", "starting_structure": "a calculated one from the Alexandria database"}, "values": {"band_gap_eV": 1.79, "gap_type": "indirect", "valence_top_at": "Γ", "conduction_bottom_at": "zone-boundary point k = (0, 0, 0.5)", "least_direct_gap_eV": 1.82, "least_direct_gap_at": "zone-boundary point k = (0, 0, 0.5)", "band_gap_with_spin_orbit_eV": null}, "ground_state": {"method": "r²SCAN+rVV10", "program": "dft", "energy_above_hull_meV_per_atom": 30, "band_gap_eV": 0.62, "band_gap_with_spin_orbit_eV": 0.48, "magnetic_order": "ferromagnetic", "kind_of_order_is_decided_in_this_method": false}, "notes_on_the_results": {"notes": ["Both edges belong to the majority spin.", "HSE06 with spin–orbit coupling isn't set up here for magnets. The change that the coupling makes in r²SCAN+rVV10 would leave a gap of 1.65 eV, but what it does to this partly filled shell there needn't hold in HSE06.", "The remaining notes are on the crystal's structure and ground state.", "The ground state's moments on plutonium are the spins alone, without the orbital moments that spin–orbit coupling brings. The real moments on plutonium, and their order, may be quite different, or they may vanish.", "The magnetic order is undecided, since the lowest states are too close to rank with confidence."]}, "run_times": {"this_property": ["HSE06 single point with band energies (11 atoms, 3×3×3 k-mesh, bands at 7 k-points, spin-polarised): 8.8 min on 16 vCPUs (Intel Xeon).", "PBEsol+U single point, 3 runs (11 atoms, 12 k-points, spin-polarised): 28 s to 2.7 min each on 4 vCPUs (Intel Xeon), summing to 4.0 min.", "PBEsol+U search for the lowest filling of the orbitals (11 atoms, 12 k-points, spin-polarised, light settings): 8.3 min on 4 vCPUs (Intel Xeon).", "HSE06 single point with band energies, with its SCF unconverged, 2 runs (11 atoms, 3×3×3 k-mesh, bands at 7 k-points, spin-polarised): 2.2 to 4.0 min each on 16 vCPUs (Intel Xeon).", "Together these used 4.8 vCPU-hours."]}}